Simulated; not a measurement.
{"formula": "LaCoB5O10", "space_group": "P2_1/c", "property": "band gap", "method": {"name": "HSE06, without phonons or spin–orbit coupling", "program": "dft", "known_error": "In our tests on 44 magnetic insulators of 3d metals, HSE06 missed the measured gap, mostly an edge of absorption, by 0.7 eV on average, and was usually too wide."}, "notes": ["Excitations within a partly filled d shell can absorb light far below this gap.", "Coordinates of k are in the reciprocal axes of the conventional cell.", "The remaining notes are on the crystal's structure and ground state.", "r²SCAN+U can choose the wrong magnetic order, or give one to a crystal that really has none."], "caution": "The crystal's structure or ground state is in some doubt; see the notes after the results.", "values": {"band_gap_eV": 5.1, "gap_type": "direct", "valence_top_at": "Γ", "conduction_bottom_at": "Γ", "least_direct_gap_eV": 5.1, "sizes_of_the_largest_moments_within_atomic_spheres_μB": {"Co": 2.65}}, "structure": {"cell": {"a": 8.801, "b": 7.631, "c": 12.674, "beta": 131.47}, "sites": [["La", "4e", 0.054, 0.1856, 0.2352], ["Co", "4e", 0.478, 0.5886, 0.8759], ["B", "4e", 0.0962, 0.6723, 0.6103], ["B", "4e", 0.1585, 0.5931, 0.0079], ["B", "4e", 0.2675, 0.0351, 0.0518], ["B", "4e", 0.3581, 0.583, 0.2677], ["B", "4e", 0.4896, 0.183, 0.9161], ["O", "4e", 0.032, 0.7195, 0.9924], ["O", "4e", 0.0836, 0.1085, 0.9145], ["O", "4e", 0.1202, 0.5387, 0.8913], ["O", "4e", 0.2193, 0.7222, 0.2418], ["O", "4e", 0.2268, 0.521, 0.6428], ["O", "4e", 0.3223, 0.535, 0.1392], ["O", "4e", 0.3171, 0.6251, 0.5098], ["O", "4e", 0.3278, 0.0786, 0.8149], ["O", "4e", 0.4383, 0.1538, 0.1274], ["O", "4e", 0.4404, 0.1552, 0.4336]], "relaxed_in": "r²SCAN+U (U = 2.3 eV on Co)", "starting_structure": "a measured one from the Crystallography Open Database"}, "ground_state": {"method": "r²SCAN+U", "program": "dft", "energy_above_hull_meV_per_atom": 0, "band_gap_eV": 3.94, "magnetic_order": "ferromagnetic", "kind_of_order_is_decided_in_this_method": false}, "notes_on_the_results": {"notes": ["Both edges belong to the minority spin.", "The conduction bands are as low at the zone-boundary point k = (0, 0.5, 0), to within 0.01 eV.", "The remaining notes are on the crystal's structure and ground state.", "The magnetic order is undecided, since the lowest states are too close to rank with confidence."]}, "run_times": {"this_property": ["HSE06 single point with band energies (68 atoms, 12 k-points, bands at 8 k-points, spin-polarised): 3.1 min on 32 vCPUs (AMD EPYC)."]}}